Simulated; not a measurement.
{"formula": "RuAuZn2", "space_group": "P4/mmm", "property": "Mössbauer parameters", "of": {"nucleus": "197Au"}, "method": {"name": "r²SCAN", "program": "dft", "known_error": "Those of linear gold(I) were 11 to 38% too small, and those of square-planar gold(III) up to 1.9 mm/s off, most of all where the measured one is near zero. These runs use the DFT code's usual PAW data, as the ground state did."}, "notes": ["The hyperfine field rests on the calculated magnetic order, leaves out its orbital and dipolar parts, which can be as large, and isn't given as a value. It has hardly been tested at this nucleus, and may be several times off.", "Spin–orbit coupling is left out, which can move the gradients at and beside Au. In our tests it moved some heavy elements' by next to nothing, and Bi's in Bi₂Se₃ by over half.", "The gradients are those of the magnetic state, whose order, uneven filling of the orbitals or slight distortion can give a site a gradient or an asymmetry that the structure's symmetry forbids."], "caution": "The crystal's structure or ground state is in some doubt; see the notes after the results.", "structure": {"cell": {"a": 3.125, "c": 5.898}, "sites": [["Ru", "1a", 0, 0, 0], ["Au", "1b", 0, 0, 0.5], ["Zn", "2h", 0.5, 0.5, 0.2291]], "relaxed_in": "r²SCAN", "starting_structure": "a calculated one from the Alexandria database"}, "values": {"sites": {"Au": {"isomer_shift_mm_per_s": null, "quadrupole_splitting_mm_per_s": -2.39, "Vzz_1e21_V_per_m2": -22.6, "asymmetry": 0, "Vzz_axis": "along c (towards a neighbouring Ru)", "contact_hyperfine_field_T": null}}}, "ground_state": {"method": "r²SCAN", "program": "dft", "energy_above_hull_meV_per_atom": 67, "magnetic_order": "ferromagnetic", "kind_of_order_is_decided_in_this_method": false}, "notes_on_the_results": {"notes": ["The parameters are for atoms at rest. Velocities are for the γ ray of 77.3 keV. The splitting has the sign of eQVzz, for the ground level's tabulated quadrupole moment Q of +547 mb (Stone, IAEA, INDC(NDS)-0833, 2021).", "At Au the isomer shift comes out as +1.83 mm/s.", "At Au the calculation gives a contact hyperfine field of +5.3 T, counted as positive along the crystal's net spin moment.", "By Löwdin's projections in the DFT code, Au's d orbitals hold 9.77 electrons, and dxy + dx²−y² − (dxz + dyz)/2 − dz² is +0.03, with z along the axis of Vzz. These counts move charge from anions to cations, so they compare only between sites with like neighbours, and to about 0.03 electron. A positive imbalance makes Vzz more positive, but uneven p orbitals, which aren't counted, often outweigh it.", "The isomer shift is against a source in Pt, from the density at the nucleus by a straight line that is fitted to the measured shifts of 12 sites. It misses those by nearly a fifth of their range, so the shift isn't given as a value.", "The remaining notes are on the crystal's structure and ground state.", "Another structure of this formula, one from Alexandria in space group P4/mmm too but with its atoms arranged differently, lies 61 meV per atom below the crystal.", "The magnetic order is undecided, since the lowest states are too close to rank with confidence. DFT often gives a metal weak moments that the real one lacks, so this one's may not be real."]}, "run_times": {"this_property": ["r²SCAN single point with electric field gradients (4 atoms, 16,848 k-points, spin-polarised): 97 s on 16 vCPUs (Intel Xeon).", "r²SCAN single point with electric field gradients on a coarser k-mesh as a check (4 atoms, 6,776 k-points, spin-polarised): 81 s on 4 vCPUs (Intel Xeon).", "r²SCAN single point (4 atoms, 3,584 k-points, spin-polarised): 1.9 min on 4 vCPUs (Intel Xeon).", "Together these used 39 vCPU-minutes."]}}